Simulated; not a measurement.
{"formula": "Pd2TiSn", "space_group": "Fm-3m", "property": "Raman spectrum", "method": {"name": "harmonic modes at Γ, from force constants by perturbation theory in r²SCAN", "program": "The DFT code, with our own scripts for the modes and their symmetries", "known_error": "In our tests on 8 metals, half of 23 measured Raman lines were met within 2.1%, but three were 13 to 15% off."}, "notes": ["The lines' areas aren't calculated.", "The k-points can move a metal's low modes far: in our tests a denser mesh raised one by half in one metal, and made a large imaginary one real in another.", "The values leave out spin–orbit coupling."], "caution": "Some of these results are doubtful; see the notes after them.", "values": {"lines_allowed_by_symmetry": 1, "strongest_line_cm-1": 88, "strongest_line_percent_of_area": null, "strongest_line_efficiency_1e-9_per_cm_per_sr": null, "total_efficiency_1e-9_per_cm_per_sr": null, "lines": [{"frequency_cm-1": 88, "symmetry": "T2g", "kinetic_energy_and_motion": "Pd 100%"}], "optical_modes_by_where_symmetry_allows_them": {"Raman": "T2g", "infrared": "2T1u"}}, "structure": {"cell": {"a": 6.418}, "sites": [["Pd", "8c", 0.25, 0.25, 0.25], ["Ti", "4a", 0, 0, 0], ["Sn", "4b", 0.5, 0.5, 0.5]], "relaxed_in": "r²SCAN", "starting_structure": "a calculated one from the Materials Cloud three-dimensional crystals database, as copied in the data set Massive Atomic Diversity"}, "ground_state": {"method": "r²SCAN", "program": "dft", "energy_above_hull_meV_per_atom": 25, "magnetic_order": "none"}, "notes_on_the_results": {"notes": ["In r²SCAN the crystal has no gap, so any laser would be in resonance.", "Its harmonic spectrum, by frozen waves, has a mode of 37i cm⁻¹ at X, so the crystal may distort at 0 K, and all of this is for the undistorted structure."]}, "run_times": {"this_property": ["r²SCAN DFPT Γ-point phonons with their ground state (4 atoms, 15×15×15 k-mesh): 2.9 min on 16 vCPUs (Intel Xeon)."]}}